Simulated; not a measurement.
{"series": "Capture at the (+1/0) level of defects on a site of Si in silicon", "what_changes": "the atom that is put in", "about": "These values are gathered from the members' own records, and the series may have further members that aren't given here. A pair of members is compared in the methods that have both. The methods disagree on it if two put it in opposite orders, each by more than any stated margin, and it's otherwise too close to tell if one is within that margin. Signs are counted likewise. A percentage is null where the mean size is within the margin. Agreement between methods doesn't show that they're right.", "quantities": [{"quantity": "the level above the valence band, in eV", "methods_and_checks": ["DFT, in supercells of 120 to 224 sites, with the screened hybrid HSE06, r²SCAN with 1/ε∞ of exact exchange (DD-r²SCAN), the middle-range hybrid HISS and plain r²SCAN. Each has its own band edges and its own curves, along the line between the two charges' minima. A small v is a vacancy. HSE06's levels passed their lab check, missing 55 measured ones, mostly in Si, Ge and GaN, by 0.13 eV on average (10% of the gap), while HISS's and r²SCAN's failed it. HSE06's differences within a host missed by 0.14 eV, nearly their own mean size, its only three in oxides were about 0.4 eV too shallow, and no gate oxide or silicon nitride was checked."], "members": [{"member": "v_Si", "note": "Its own record has further notes.", "DD-r²SCAN": 0.24, "HISS": 0.52, "r²SCAN": 0.04}, {"member": "N_Si", "note": "Its own record has further notes.", "HISS": 0.53}, {"member": "O_Si", "note": "Its own record has further notes. In O_Si(0), O has left its site. It's outside the gap in r²SCAN.", "DD-r²SCAN": 0.09, "HISS": 0.36}, {"member": "Mg_Si", "note": "Its own record has further notes. It's outside the gap in r²SCAN.", "r²SCAN": 0.0}, {"member": "S_Si", "DD-r²SCAN": 0.86, "HISS": 1.19, "r²SCAN": 0.58}, {"member": "Cl_Si", "note": "Its own record has further notes.", "DD-r²SCAN": 0.66, "HISS": 0.92}, {"member": "Mn_Si", "note": "Its own record has further notes.", "HISS": 0.41, "r²SCAN": 0.14}, {"member": "Fe_Si", "note": "Its own record has further notes.", "r²SCAN": 0.06}, {"member": "Ni_Si", "note": "Its own record has further notes.", "r²SCAN": 0.08}, {"member": "Se_Si", "DD-r²SCAN": 0.86, "HISS": 1.19, "r²SCAN": 0.58}, {"member": "Y_Si", "note": "Its own record has further notes.", "DD-r²SCAN": 0.25, "r²SCAN": 0.14}, {"member": "Nb_Si", "note": "Its own record has further notes."}, {"member": "Tc_Si", "note": "It's outside the gap in r²SCAN.", "DD-r²SCAN": 0.05, "HISS": 0.28}, {"member": "Rh_Si", "DD-r²SCAN": 0.56, "HISS": 0.69, "r²SCAN": 0.42}, {"member": "Pd_Si", "note": "Its own record has further notes.", "HISS": 0.48, "r²SCAN": 0.2}, {"member": "Ag_Si", "note": "Its own record has further notes.", "HISS": 0.38}, {"member": "Cd_Si", "note": "Its own record has further notes. It's outside the gap in r²SCAN.", "r²SCAN": 0.0}, {"member": "Te_Si", "DD-r²SCAN": 0.97, "HISS": 1.3, "r²SCAN": 0.67}, {"member": "Ta_Si", "note": "Its own record has further notes.", "DD-r²SCAN": 0.28, "HISS": 0.29}, {"member": "Re_Si", "note": "It's outside the gap in r²SCAN.", "DD-r²SCAN": 0.04, "HISS": 0.24, "r²SCAN": -0.14}, {"member": "Ir_Si", "DD-r²SCAN": 0.58, "HISS": 0.71, "r²SCAN": 0.44}, {"member": "Pt_Si", "note": "Its own record has further notes.", "DD-r²SCAN": 0.36, "HISS": 0.45}, {"member": "Au_Si", "note": "Its own record has further notes.", "HISS": 0.39}, {"member": "Bi_Si", "note": "Its own record has further notes.", "DD-r²SCAN": 1.06, "HISS": 1.4}]}, {"quantity": "the mean of the two charges' relaxation energies, in eV", "methods_and_checks": ["DFT, in supercells of 120 to 224 sites, with the screened hybrid HSE06, r²SCAN with 1/ε∞ of exact exchange (DD-r²SCAN), the middle-range hybrid HISS and plain r²SCAN. Each has its own band edges and its own curves, along the line between the two charges' minima. A small v is a vacancy. These missed their lab check: 20 in HSE06, mostly in GaN, were too large by 0.17 eV on average (53% of their mean), as an offset and not a factor, though changes within a host were good to 28%."], "members": [{"member": "v_Si", "note": "Its own record has further notes. HSE06's, DD-r²SCAN's, HISS's and r²SCAN's rest on an extended curve.", "DD-r²SCAN": 0.42, "HISS": 0.61}, {"member": "N_Si", "note": "Its own record has further notes. In r²SCAN the relaxation energy of N_Si(+1) is from a calculated point that the curves leave out.", "HISS": 0.49}, {"member": "O_Si", "note": "Its own record has further notes. In O_Si(0), O has left its site. HSE06's, DD-r²SCAN's, HISS's and r²SCAN's rest on an extended curve.", "DD-r²SCAN": 0.41, "HISS": 0.57}, {"member": "Mg_Si", "note": "Its own record has further notes.", "r²SCAN": 0.04}, {"member": "S_Si"}, {"member": "Cl_Si", "note": "Its own record has further notes.", "HISS": 0.25}, {"member": "Mn_Si", "note": "Its own record has further notes.", "r²SCAN": 0.06}, {"member": "Fe_Si", "note": "Its own record has further notes.", "DD-r²SCAN": 0.07, "HISS": 0.09, "r²SCAN": 0.04}, {"member": "Ni_Si", "note": "Its own record has further notes.", "HISS": 0.2}, {"member": "Se_Si"}, {"member": "Y_Si", "note": "Its own record has further notes.", "DD-r²SCAN": 0.2}, {"member": "Nb_Si", "note": "Its own record has further notes."}, {"member": "Tc_Si", "DD-r²SCAN": 0.07, "HISS": 0.09, "r²SCAN": 0.06}, {"member": "Rh_Si"}, {"member": "Pd_Si", "note": "Its own record has further notes.", "r²SCAN": 0.14}, {"member": "Ag_Si", "note": "Its own record has further notes.", "DD-r²SCAN": 0.08, "r²SCAN": 0.03}, {"member": "Cd_Si", "note": "Its own record has further notes.", "DD-r²SCAN": 0.12, "r²SCAN": 0.04}, {"member": "Te_Si", "HISS": 0.01, "r²SCAN": 0.01}, {"member": "Ta_Si", "note": "Its own record has further notes.", "r²SCAN": 0.29}, {"member": "Re_Si", "DD-r²SCAN": 0.06, "HISS": 0.07, "r²SCAN": 0.04}, {"member": "Ir_Si", "DD-r²SCAN": 0.14}, {"member": "Pt_Si", "note": "Its own record has further notes."}, {"member": "Au_Si", "note": "Its own record has further notes.", "DD-r²SCAN": 0.09, "HISS": 0.14, "r²SCAN": 0.09}, {"member": "Bi_Si", "note": "Its own record has further notes.", "DD-r²SCAN": 0.01, "HISS": 0.01}]}, {"quantity": "the classical barrier to capturing an electron, in eV, where the level is in the gap and the curves give one under 2.5", "methods_and_checks": ["DFT, in supercells of 120 to 224 sites, with the screened hybrid HSE06, r²SCAN with 1/ε∞ of exact exchange (DD-r²SCAN), the middle-range hybrid HISS and plain r²SCAN. Each has its own band edges and its own curves, along the line between the two charges' minima. A small v is a vacancy. These missed their lab check: half of 16 in HSE06 were 0.12 to 2.3 eV where the measured activation energy is under 0.09, so a high one doesn't show that the real capture is slow."], "members": [{"member": "v_Si", "note": "Its own record has further notes. HSE06's, DD-r²SCAN's and HISS's rest on an extended curve.", "HISS": 0.05}, {"member": "N_Si", "note": "Its own record has further notes. HSE06's is not found, as the level stops moving."}, {"member": "O_Si", "note": "Its own record has further notes. In O_Si(0), O has left its site. HSE06's is not found, as the level stops moving."}, {"member": "Mg_Si", "note": "Its own record has further notes. HSE06's, DD-r²SCAN's and HISS's rest on an extended curve."}, {"member": "S_Si", "note": "HSE06's, DD-r²SCAN's, HISS's and r²SCAN's rest on an extended curve."}, {"member": "Cl_Si", "note": "Its own record has further notes. HSE06's is not found, as the level stops moving."}, {"member": "Mn_Si", "note": "Its own record has further notes. HSE06's, DD-r²SCAN's and HISS's rest on an extended curve."}, {"member": "Fe_Si", "note": "Its own record has further notes. HSE06's is over 2.5."}, {"member": "Ni_Si", "note": "Its own record has further notes. HSE06's is not found, as too few points count. DD-r²SCAN's rests on an extended curve."}, {"member": "Se_Si", "note": "HSE06's, DD-r²SCAN's, HISS's and r²SCAN's rest on an extended curve."}, {"member": "Y_Si", "note": "Its own record has further notes. HSE06's is not found, as the level stops moving."}, {"member": "Nb_Si", "note": "Its own record has further notes. HSE06's is not found, as the level stops moving."}, {"member": "Tc_Si", "note": "HSE06's is over 2.5."}, {"member": "Rh_Si", "note": "HSE06's, DD-r²SCAN's and HISS's rest on an extended curve."}, {"member": "Pd_Si", "note": "Its own record has further notes. HSE06's is not found, as the level stops moving."}, {"member": "Ag_Si", "note": "Its own record has further notes. HSE06's, DD-r²SCAN's and HISS's rest on an extended curve."}, {"member": "Cd_Si", "note": "Its own record has further notes. HSE06's, DD-r²SCAN's and HISS's rest on an extended curve."}, {"member": "Te_Si", "note": "HSE06's, DD-r²SCAN's and HISS's rest on an extended curve."}, {"member": "Ta_Si", "note": "Its own record has further notes. HSE06's is not found, as the level stops moving."}, {"member": "Re_Si", "note": "HSE06's is over 2.5."}, {"member": "Ir_Si", "note": "HSE06's, DD-r²SCAN's and HISS's rest on an extended curve."}, {"member": "Pt_Si", "note": "Its own record has further notes. HSE06's is not found, as the level stops moving."}, {"member": "Au_Si", "note": "Its own record has further notes. HSE06's is not found, as too few points count."}, {"member": "Bi_Si", "note": "Its own record has further notes. DD-r²SCAN's rests on an extended curve.", "HISS": 0.0}]}, {"quantity": "the classical barrier to capturing a hole, in eV, where the level is in the gap and the curves give one under 2.5"}]}